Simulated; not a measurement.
{"title": "the first reaction of F₂ near the C–Si back bond of (*Si)₃CH, on 4H-SiC(000-1), with one H on each top C atom", "sort": "an etchant's first reaction at a bond", "process": "chemical etching, by neutral molecules or atoms in a vacuum, with no ions, light or solvent", "equation": "the surface + F₂(g) → F (on a further H110) + F (on its neighbour Si73), with the surface's C61–Si73 and C86–H110 parted, which frees HF", "notation": "A star marks an atom that is bound to the rest of the solid, a dot a dangling bond, and (g) one molecule or atom in the gas.", "surface": "4H-SiC(000-1), with one H on each top C atom.", "molecules": ["F₂, fluorine"], "method": {"slab": "The slab was cut from the bulk crystal, with 4 bilayers and an H-capped back. The lowest bilayer and its H are held. For this record DFT relaxed all but the 36 held atoms of the slab's 120 (Si₄₈C₄₈H₂₄), in a periodic cell of 10.65 by 10.65 Å at 120° (0.98 nm²) that is 25 Å high. The cell's sides and the held atoms' places were set beforehand, with our DFT code, another plane-wave PAW code.", "dft": "Plane-wave PAW DFT in VASP 6.6.1, with a cutoff of 500 eV, the Γ point alone, Gaussian smearing of 0.01 eV and a dipole correction. Each gas is one molecule in a box, at the same cutoff. The PAW datasets are VASP's C_GW_new, F_GW_new, H_GW and Si, whose projectors are applied in real space on slabs. Structures were converged on r²SCAN+rVV10's own forces, to 0.03 eV/Å unless a doubt says otherwise, by our optimiser, in which a learned potential only chooses the next point. Each energy is then a single point from a fresh start, with its total moment held at a whole number. Where a closed shell on a slab had orbitals that polarise easily, or a narrow gap, a start with opposed moments was tried too, and a triplet if that won, if the gap was narrow or, in r²SCAN+rVV10, if one atom had filled and empty levels close together. A molecule with a small gap was tried at other total moments. Other methods began from r²SCAN+rVV10's moments, and on a slab kept an open shell's total. The lowest state is given, and that search can miss a lower one. The values in HSE06-D3(BJ), rev-vdW-DF2 and RPBE are such single points on r²SCAN+rVV10's structures, and not those methods' own minima or saddles. RPBE has no dispersion term, so can put a state that dispersion binds, as it does a large adsorbed molecule, far too high. Short launches in RPBE start each run, seed its spins, and print the charges of r²SCAN+rVV10's orbitals, which they then hold still. Their energies and forces, of which VASP can warn, aren't used. HSE06's exact exchange is on VASP's coarser grid (PRECFOCK = Fast), which by an estimate puts about 1% of such cases off by 0.02 to 0.05 eV, or over 10% of a small value.", "search": "Paths were searched with the potential PET-MAD (PET-MAD-S 1.6, learned from r²SCAN without spin), with D3(BJ) added. From 7 choices of reacting atoms it relaxed 80 poses with the bonds half made, tried to climb from 16 of them to saddles, and drove the bonds from 10 other starts, and found 10 paths, repeats included. The choices were of these sorts: end on; side on. One of the lowest paths was then tried in DFT. A lower path, or another reaction altogether, may exist. Any barrier between the gas and the path's start wasn't searched for in DFT. Beside those counts, a second search from 40 new starts, with another learned potential, offered DFT no further path. Paths that begin after some other reaction were refused.", "zero_point_terms": "They are harmonic, from the vibrations of 12 atoms at and around the reacting bonds, with all the others held. DFT's are from central differences of 0.03 Å, which soften the turning of an X–H, so that a free H₂'s or HF's reads up to about 200i cm⁻¹. "}, "known_errors": ["Where 17 saddles from the same search were set against experiments, mostly for small molecules on silicon and metals, r²SCAN+rVV10's energy from the gas was off by 0.38 eV on average (70% of their mean size), and too low in 16. Against seven measured activation energies of eliminations from silanes, halodisilanes and germanes in the gas, r²SCAN+rVV10 with zero-point terms was off by 0.18 eV on average (8%), and missed our mark on the changes between like reactions (0.28 eV off, or about 100% of their mean size). On those molecules ωB97M-V (7%) and CCSD(T) (5%) met our marks. The highest step of one atom's removal didn't predict the measured activation energies of eight whole etches of Si and SiO₂, and missed our mark. Three of those, all by halogens or their atoms, had a stage for which no path to a stable product was found, and the other five were off by 0.8 eV on average (about 80%). These checks, and any counts of repeated searches, are from calculations in our DFT code, another code. The quickest 26 of 28 steps that were searched afresh in both codes had the same sort of outcome, though in one a search found only a part of the path. Their r²SCAN+rVV10 barriers and other energies differed by a mean 0.018 eV (under 2%), and by at most 0.05 eV but for two reaction energies (0.13 and 0.28 eV), whose searches probably found different products. The other 2 weren't compared.", "In a random 44 steps with a whole barrier, a harder search from another seed moved that by a mean 0.04 eV (3%), and lowered no highest saddle by over 0.05 eV, but in two it found only a barrier 0.3 or 0.5 eV (5 or 48%) higher. Of eight with a partial or stray path, it lowered one by 1.05 eV (75% of those barriers' mean). Of 11 with no barrier, it gave a saddle in one. ", "Energies are electronic ones, extrapolated to no smearing, with no zero-point, thermal or entropy terms and no spin–orbit coupling. They hold for this slab and coverage, and the slab's size wasn't varied for this case.", "Only this bond was searched, so the etchant may react more easily at another. "], "doubts": ["Some of these results are doubtful; see the notes after them."], "reacting_bonds": {"mechanism_searched": "A search for the cleavage of just this bond found no path from the whole etchant and surface. So this one asked only for one F–F bond's parting beside it, and the equation tells what followed.", "how_the_search_began": "side on", "bonds_to_break": ["F121–F122"], "pairs_that_the_search_drew_together": ["C85–F121", "Si73–F122"], "bonds_free_to_break_or_stay": ["C85–Si73"]}, "outcome": "No saddle was found, and the barrier is unknown. A rough scan of the bonds' lengths rose 0.83 eV above both the path's start and the path's end.", "values": [{"quantity": "barrier", "definition": "No saddle was found, in r²SCAN+rVV10. The other methods didn't test that.", "eV": null}, {"quantity": "reaction energy", "definition": "The energy of the path's end less that of the reactants apart. It's negative where the step releases energy. The product is the minimum in which this path ends, and may not be the lowest.", "eV": {"r²SCAN+rVV10": -3.24, "HSE06-D3(BJ)": -2.85, "rev-vdW-DF2": -2.81, "RPBE": -2.6}}], "notes": ["HSE06-D3(BJ)'s values, and any that build on them, are less sure for the path's start, where r²SCAN+rVV10's gap is under 0.3 eV, since exact exchange on so few k-points can open a false gap."], "states": {"about": "All of these are r²SCAN+rVV10's, unless a key names another method. An atom's number is its place in the cell, and a bonded neighbour is any atom within about 1.3 times the sum of the covalent radii, which at a saddle can be a mere contact. Energies count from the surface before the step, with any arriving gas far away. Stiff vibrations are the harmonic ones above 1300 cm⁻¹, of the atoms around the reacting bonds alone. An atom's moment is that within its Voronoi cell. A slab's gap and edges are those of the whole thin slab at its k-points, surface states and underside included, so they aren't the material's own. Where a molecule has no bound empty level, its LUMO is a state of its box. The dipole is the whole cell's, and is positive where its positive end is on top. Bader's charges are from VASP's smooth valence density, in basins that critic2 found, and in tests lay up to 0.23 e from those of our DFT code (about 6% of Si's, and 10% of H's). ", "in_order": [{"state": "the surface before the step", "is": "a minimum", "lengths_Å": {"C85–Si73": 1.87}, "stiff_vibrations_per_cm": [2985, 2985, 2987], "bonded_neighbours_Å": {"Si73": "C88 1.87, C85 1.87, C89 1.87, C61 1.89", "C85": "H109 1.10, Si82 1.87, Si73 1.87, Si83 1.87"}, "bader_charges_e": {"Si73": 2.78, "C85": -2.1}, "gap_eV": {"r²SCAN+rVV10": 2.93, "HSE06-D3(BJ)": 3.52}, "band_edges_from_the_vacuum_eV": {"r²SCAN+rVV10": {"highest_filled": -4.08, "lowest_empty": -1.15}, "HSE06-D3(BJ)": {"highest_filled": -4.48, "lowest_empty": -0.96}}, "dipole_e_Å": 1.14}, {"state": "the arriving gas", "is": "a molecule of F₂", "lengths_Å": {"F121–F122": 1.4}, "bonded_neighbours_Å": {"F121": "F122 1.40", "F122": "F121 1.40"}, "bader_charges_e": {"F121": 0.0, "F122": 0.0}, "homo_lumo_gap_eV": {"r²SCAN+rVV10": 4.66, "HSE06-D3(BJ)": 7.13}}, {"state": "the path's start", "is": "a minimum", "energy_eV": -1.35, "lengths_Å": {"F121–F122": 1.98, "C85–F121": 3.03, "Si73–F122": 2.88, "C85–Si73": 1.86}, "stiff_vibrations_per_cm": [2958, 2964, 2972], "bonded_neighbours_Å": {"Si73": "C85 1.86, C89 1.86, C88 1.88, C61 1.92", "C85": "H109 1.11, Si82 1.85, Si73 1.86, Si83 1.86", "F121": "none", "F122": "none"}, "bader_charges_e": {"Si73": 2.78, "C85": -2.21, "F121": -0.45, "F122": -0.47, "sum over the atoms from the gas": -0.92}, "moments_muB": {"cell": 0.0, "F121": 0.51, "F122": 0.48}, "gap_eV": {"r²SCAN+rVV10": 0.09, "HSE06-D3(BJ)": 0.37}, "dipole_e_Å": -0.14}, {"state": "the path's end", "is": "a minimum", "energy_eV": -3.24, "lengths_Å": {"F121–F122": 4.16, "C85–F121": 4.46, "Si73–F122": 1.63, "C85–Si73": 1.87}, "stiff_vibrations_per_cm": [2955, 2959, 2959], "bonded_neighbours_Å": {"Si73": "F122 1.63, C88 1.87, C89 1.87, C85 1.87", "C85": "H109 1.11, Si73 1.87, Si83 1.87, Si82 1.88", "F121": "H110 0.95", "F122": "Si73 1.63"}, "bader_charges_e": {"Si73": 2.9, "C85": -2.11, "F121": -0.8, "F122": -0.86, "sum over the atoms from the gas": -1.66}, "moments_muB": {"cell": 0.0, "C61": -0.72, "C86": 0.57, "H110": 0.11}, "gap_eV": {"r²SCAN+rVV10": 0.72, "HSE06-D3(BJ)": 1.35}, "dipole_e_Å": 0.42, "other_bonds_since_the_reactants": "H110–F121 formed, and C61–Si73 and C86–H110 parted"}]}, "structures": {"about": "Positions in Å of the reacting groups and the atoms that hold them, with the vacuum along +z. The minima and saddles are r²SCAN+rVV10's. The slab is periodic in its plane, so two bonded atoms may be printed a cell apart.", "the path's start": "C61 -0.89 4.61 13.16; Si73 -0.90 4.63 15.08; Si82 -3.55 3.09 15.05; Si83 -3.55 6.15 15.05; C85 -2.67 4.61 15.64; C88 0.00 3.07 15.63; C89 0.00 6.16 15.64; H109 -2.60 4.66 16.74; H110 -2.63 7.62 16.73; F121 -1.85 6.25 18.05; F122 -0.85 4.55 17.96", "the path's end": "C61 -0.89 4.61 12.95; Si73 -0.89 4.61 16.13; Si82 -3.54 3.08 15.06; Si83 -3.55 6.13 15.05; C85 -2.72 4.61 15.77; C88 0.03 3.02 15.76; C89 0.03 6.20 15.77; H109 -3.11 4.61 16.80; H110 -2.59 8.06 17.26; F121 -2.57 8.38 18.16; F122 -0.88 4.60 17.76"}, "notes_on_the_results": {"doubts": ["It ends on a hexagonally stacked bilayer, which is one of this polytype's two sorts of terrace.", "The path's start is a minimum at -1.35 eV in r²SCAN+rVV10, in which F121–F122 parted already. No saddle was located for that, and the path covers only the way on from there.", "By the path's end, C61–Si73 and C86–H110 parted too. The search didn't ask for that, and the energies include it.", "A lower electronic state turned up at the path's start and the path's end, and was relaxed there. The path itself was followed in a higher one."]}, "run_times": ["search for the step's paths with the learned potential PET-MAD and D3(BJ), 2 runs (122 atoms): 378 to 6,418 s each on 16 vCPUs (AMD EPYC, Intel Xeon).", "starts for a second search with the learned potential PET-MAD and D3(BJ), 2 runs (122 atoms): 325 to 351 s each on 8 vCPUs (AMD EPYC).", "searches for saddles and their ends with a learned potential, and not DFT, 2 runs (122 atoms): 30 to 233 s each on one shared H100.", "search for the lowest product with the learned potential PET-MAD and D3(BJ) (122 atoms): 175 s on 16 vCPUs (Intel Xeon).", "r²SCAN+rVV10 relaxation in VASP, with the learned potential PET-MAD choosing the steps, 5 runs (120 to 122 atoms): 187 to 3,616 s each on 32 vCPUs (AMD EPYC, Intel Xeon).", "r²SCAN+rVV10 single point in VASP, after a rough start in RPBE, 7 runs (120 to 122 atoms): 184 to 8,273 s each on 32 vCPUs (AMD EPYC, Intel Xeon).", "r²SCAN+rVV10 relaxation of a molecule in VASP, with the learned potential PET-MAD choosing the steps (2 atoms): 123 s on 8 vCPUs (AMD EPYC).", "r²SCAN+rVV10 single point of a molecule in VASP, after a rough start in RPBE (2 atoms): 95 s on 8 vCPUs (AMD EPYC).", "rev-vdW-DF2 single point of a molecule in VASP, after a rough start in RPBE (2 atoms): 82 s on 8 vCPUs (AMD EPYC).", "RPBE single point of a molecule in VASP, after a rough start in RPBE (2 atoms): 48 s on 8 vCPUs (AMD EPYC).", "HSE06-D3(BJ) single point of a molecule in VASP, after a rough start in RPBE (2 atoms): 30 s on 8 vCPUs (AMD EPYC).", "rev-vdW-DF2 single point in VASP, after a rough start in RPBE, 4 runs (120 to 122 atoms): 115 to 509 s each on 16 vCPUs (AMD EPYC, Intel Xeon).", "RPBE single point in VASP, after a rough start in RPBE, 4 runs (120 to 122 atoms): 120 to 411 s each on 16 vCPUs (AMD EPYC, Intel Xeon).", "HSE06-D3(BJ) single point in VASP, after a rough start in RPBE, 4 runs (120 to 122 atoms): 352 to 1,300 s each on 32 vCPUs (AMD EPYC, Intel Xeon).", "r²SCAN+rVV10 force constants by finite differences in VASP, 4 runs (120 to 122 atoms): 3,412 to 7,155 s each on 32 vCPUs (AMD EPYC, Intel Xeon).", "r²SCAN+rVV10 force constants by finite differences in VASP (2 atoms): 323 s on 8 vCPUs (AMD EPYC).", "r²SCAN+rVV10 search for saddles and their ends in VASP, with the learned potential PET-MAD choosing the steps, 2 runs (122 atoms): 9,005 to 14,214 s each on 32 vCPUs (AMD EPYC).", "search for open lines to the bond with the learned potential PET-MAD and D3(BJ) (122 atoms): 673 s on 16 vCPUs (AMD EPYC).", "search for an intact product with the learned potential PET-MAD and D3(BJ) (122 atoms): 578 s on 16 vCPUs (AMD EPYC)."]}